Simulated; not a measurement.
{"formula": "YbCu4In", "space_group": "F-43m", "property": "Bader charges", "method": {"name": "r²SCAN, with Bader's analysis of the density", "program": "our DFT code", "known_error": "In our tests on over 100 crystals, our DFT code's and VASP's mean charges of an element differed by 0.01 e in the median, and by about 0.3 e at most, in perchlorates, where our DFT code's match a calculation with all the electrons."}, "notes": ["A Bader charge is not an oxidation state: in a salt it's usually smaller, and in an alloy it also counts how the atoms share the space.", "Our own script averages the atoms' charges, and gives any maximum of the density on a bond between two like atoms of a non-metal or metalloid to those atoms.", "Electrons between the atoms, as in an electride, count as an atom's unless the density has a maximum there.", "The values leave out spin–orbit coupling.", "The remaining notes are on the crystal's structure and ground state.", "r²SCAN binds trivalent Yb too weakly, by about 0.6 eV for each Yb atom beyond its usual error, and divalent YbCl₂ by 0.4, in our tests against measurement. It also puts Yb's filled 4f levels too high, which narrows the gap of a compound of divalent Yb or closes it."], "caution": "The crystal's structure or ground state is in some doubt; see the notes after the results.", "values": {"mean_charges_e": {"Yb": 1.35, "Cu": -0.33, "In": -0.02}, "mean_basin_volumes_Å3": {"Yb": 14.7, "Cu": 14.2, "In": 20.1}}, "structure": {"cell": {"a": 7.155}, "sites": [["Yb", "4a", 0, 0, 0], ["Cu", "16e", 0.6245, 0.6245, 0.6245], ["In", "4c", 0.25, 0.25, 0.25]], "relaxed_in": "r²SCAN", "starting_structure": "a measured one from the Crystallography Open Database"}, "ground_state": {"method": "r²SCAN", "program": "our DFT code", "energy_above_hull_meV_per_atom": 0, "magnetic_order": "none"}, "notes_on_the_results": {"notes": ["The remaining notes are on the crystal's structure and ground state.", "Spin–orbit coupling takes the ground state's density of states at the Fermi level from 0.65 to 0.91 per eV per atom. So large a change may come from a sharp peak, and is then unreliable."]}, "run_times": {"this_property": ["Our DFT code, r²SCAN single point with Bader charges (6 atoms, 1,024 k-points): 20 s on 4 vCPUs (AMD EPYC)."]}}